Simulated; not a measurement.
{"formula": "C17H23NO4", "space_group": "P1", "property": "refractive index and optical absorption", "method": {"name": "r²SCAN+rVV10 by independent particles, moved to HSE06's gap, without excitons, local fields, phonons or spin–orbit coupling", "program": "dft", "known_error": "In our tests on three crystals of molecules or rare-gas atoms the refractive index was 6 to 9% too high, partly because their relaxed cells are denser than the measured ones."}, "notes": ["Local fields, which are strong in a molecule or a molecular ion, would lower the index most along its bonds, and can halve the birefringence, though they hardly changed a carbonate's.", "The onsets rest on HSE06's gap, which is too narrow in such crystals, and leave out excitons, which lower a real edge and so take back much of that error, or reverse it. In our two tests, that gap lay 0.3 and 0.4 eV above the measured edge of absorption.", "Coordinates of k are in the reciprocal axes of the conventional cell.", "The remaining notes are on the crystal's structure and ground state.", "In a crystal of molecules, the gap in r²SCAN+rVV10 was typically 35 to 45% narrower than by G₀W₀ in our tests."], "structure": {"cell": {"a": 5.377, "b": 5.881, "c": 12.021, "alpha": 95.64, "beta": 92.76, "gamma": 108.74}, "sites": [["C", "1a", 0, 0, 0], ["C", "1a", -0.0053, 0.7112, 0.8389], ["C", "1a", 0.0234, 0.8265, 0.0817], ["C", "1a", 0.0419, 0.5415, 0.9185], ["C", "1a", 0.1045, 0.9471, 0.6846], ["C", "1a", 0.1767, 0.6692, 0.0325], ["C", "1a", 0.1958, 0.1434, 0.5162], ["C", "1a", 0.2292, 0.844, 0.7754], ["C", "1a", 0.3296, 0.3598, 0.3494], ["C", "1a", 0.342, 0.1753, 0.4121], ["C", "1a", 0.482, 0.4133, 0.2594], ["C", "1a", 0.5015, 0.0391, 0.3795], ["C", "1a", 0.646, 0.2807, 0.2291], ["C", "1a", 0.6527, 0.0915, 0.2886], ["C", "1a", 0.8038, 0.5694, 0.7369], ["C", "1a", 0.8316, 0.7495, 0.6503], ["C", "1a", 0.8669, 0.6507, 0.5324], ["H", "1a", -0.0169, 0.1005, 0.494], ["H", "1a", 0.0902, 0.1224, 0.7164], ["H", "1a", 0.1208, 0.93, 0.1616], ["H", "1a", 0.1553, 0.438, 0.8774], ["H", "1a", 0.1948, 0.1268, 0.9896], ["H", "1a", 0.1857, 0.5349, 0.0878], ["H", "1a", 0.2079, 0.4685, 0.3743], ["H", "1a", 0.2599, 0.3166, 0.5702], ["H", "1a", 0.2989, 0.7045, 0.7342], ["H", "1a", 0.3801, 0.7815, 0.0243], ["H", "1a", 0.477, 0.5631, 0.2147], ["H", "1a", 0.5091, 0.8936, 0.4265], ["H", "1a", 0.5217, 0.312, 0.79], ["H", "1a", 0.5869, 0.9554, 0.8522], ["H", "1a", 0.6691, 0.823, 0.6511], ["H", "1a", 0.7688, 0.3263, 0.1603], ["H", "1a", 0.7801, -0.013, 0.2661], ["H", "1a", 0.7706, 0.7173, 0.4669], ["H", "1a", 0.8004, 0.4537, 0.5173], ["H", "1a", 0.8253, 0.7124, 0.0971], ["H", "1a", 0.881, 0.426, 0.704], ["H", "1a", 0.8485, 0.4138, 0.9313], ["H", "1a", 0.8737, 0.1026, 0.0288], ["O", "1a", 0.1481, 0.7299, 0.5249], ["O", "1a", 0.446, 0.0241, 0.839], ["O", "1a", 0.5411, 0.4661, 0.7608], ["O", "1a", 0.8753, 0.8758, 0.8924], ["N", "1a", 0.2525, 0.971, 0.5848]], "relaxed_in": "r²SCAN+rVV10", "starting_structure": "a measured one from the Crystallography Open Database"}, "values": {"refractive_index_at_long_wavelengths": 1.67, "electronic_permittivity": 2.79, "refractive_index_at_589_nm": 1.69, "refractive_index_at_589_nm_by_polarisation": {"at 57° from a": 1.61, "at 25° from b": 1.72, "at 41° from a": 1.74}, "birefringence_at_long_wavelengths": 0.114, "birefringence_at_589_nm": 0.127, "abbe_number": 44, "onset_of_direct_absorption_at_1_per_μm_eV": 5.42, "onset_above_band_gap_eV": 0.24, "onset_of_direct_absorption_at_10_per_μm_eV": 5.77, "direct_absorption_at_589_nm_per_μm": 0, "efficiency_of_an_ideal_solar_cell_0.5_μm_thick_by_direct_absorption_percent": 0.0}, "ground_state": {"method": "r²SCAN+rVV10", "program": "dft", "energy_above_hull_meV_per_atom": 204, "magnetic_order": "none"}, "notes_on_the_results": {"notes": ["Every transition is moved up by 1.12 eV, which makes the least direct gap 5.30 eV, as in HSE06. The band gap in HSE06 is 5.18 eV, and without phonons nothing is absorbed between the two.", "The transition across r²SCAN+rVV10's least direct gap, at the zone-boundary point k = (0.5, 0, 0), is weak: its Kane energy 2|p|²/m is 0.03 eV, as a mean over polarisations. The first transition at that point whose mean Kane energy is 1 eV or more lies 0.45 eV higher.", "Some polarisation reaches 1 per μm at 5.34 eV, and at 5.53 eV all of them do, a spread of 0.19 eV. The first polarisation lies at 32° from a and the last at 45° from c, 58° apart.", "Up to 12 eV, the mean ε₂, smoothed by 0.1 eV, has a peak of 4.2 at 6.3 eV.", "The remaining notes are on the crystal's structure and ground state.", "Its volume ends 8% smaller than in the measured structure from which it began. The calculation leaves out thermal and zero-point expansion."]}, "run_times": {"this_property": ["HSE06 single point with band energies (45 atoms, 18 k-points, bands at 7 k-points): 25 s on 16 vCPUs (AMD EPYC).", "r²SCAN+rVV10 single point with independent-particle optics (45 atoms, 50 k-points, 156 bands, k·p interpolation between the k-points): 31 s on 16 vCPUs (AMD EPYC).", "r²SCAN+rVV10 single point with independent-particle optics (45 atoms, 50 k-points, 1 k-point for the optics, 64 empty bands): 22 s on 16 vCPUs (AMD EPYC).", "Together these used 21 vCPU-minutes."]}}